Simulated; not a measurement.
{"formula": "RbSmMo2O8", "space_group": "Pbcn", "property": "point defect", "of": {"defect": "Rb on Sm's site"}, "method": {"name": "HSE06 supercell at one k-point, with the atoms held where r²SCAN left them after a search in PBEsol, and corrected for its size", "program": "VASP 6.6.1, with our DFT code for the band gap and the permittivities, and pydefect 0.10.1 for the correction", "known_error": "This sort of defect wasn't checked systematically, but donors' levels deeper than 0.1 eV were 0.3 eV from measured ones on average, and anion vacancies' 0.5 eV; it binds localised holes less deeply than our study in r²SCAN, by up to 2 eV in the widest gaps."}, "notes": ["Charges from 0 to −2 were calculated, in a supercell of 96 atoms whose images lie 9.6 Å apart. There, at one mean-value k-point, away from Γ, VASP relaxed ten defect structures with PBEsol, and then, with r²SCAN, the best at each charge that the defect held. A relaxation stops, often at its first step in the second functional, once it is predicted to gain under 4 meV more in the first or 8 meV in the second, and that gain is counted. One that runs out of steps may have up to 50 meV left. The size correction (after Kumagai and Oba) uses a static permittivity taken as 6.3 to 10.8 by axis. In our DFT code's perturbation theory with r²SCAN a polar vibration is too near zero in frequency to fix the permittivity, and that vibration is taken as real and very soft.", "Only the nearest neighbours are listed, so longer bonds may be left out.", "In such a compound of Mo, HSE06's gap may be too wide as well as too narrow, and the levels' depths err with it.", "The remaining notes are on the crystal's structure and ground state.", "Sm is calculated as trivalent, with its 4f electrons held in the core, so their moment and levels are left out. Its PAW file is pslibrary's, regenerated with an added f projector that was set by agreement with VASP.", "Sm's empty 4f level may really lie below the conduction band, and narrow the gap.", "The gap in r²SCAN is usually too narrow, unless a real 4f level lies inside it."], "caution": "Some of these results are doubtful; see the notes after them.", "values": {"host_band_gap_eV": 5.11, "stable_charges": [0, -1, -2], "further_charges_may_be_stable": true, "transition_levels": [{"charges": "0/-1", "above_valence_band_eV": null, "below_conduction_band_eV": null}, {"charges": "-1/-2", "above_valence_band_eV": 1.85, "below_conduction_band_eV": 3.25}]}, "structure": {"cell": {"a": 5.142, "b": 19.161, "c": 8.147}, "sites": [["Rb", "4c", 0, 0.2282, 0.25], ["Sm", "4c", 0, 0.9945, 0.25], ["Mo", "8d", 0.0208, 0.4011, 0.5134], ["O", "8d", 0.1017, 0.3174, 0.9783], ["O", "8d", 0.2253, 0.4037, 0.3393], ["O", "8d", 0.2473, 0.4641, 0.0019], ["O", "8d", 0.2369, 0.41, 0.6834]], "relaxed_in": "r²SCAN", "starting_structure": "a measured one from the Crystallography Open Database"}, "ground_state": {"method": "r²SCAN", "program": "our DFT code", "energy_above_hull_meV_per_atom": 0, "magnetic_order_without_4f_moments": "none"}, "notes_on_the_results": {"notes": ["VASP then ran HSE06 on two of the defect's structures and on the perfect cell, with the atoms held. Those are the states that were stable in r²SCAN or might become so, and the hybrid hasn't tested any other charge. The valence-band top is the perfect cell's highest level, moved by r²SCAN's step from its k-point to the true top, and the gap of 5.1 eV is HSE06's by our DFT code. The 4f electrons of Sm are held in the core, so any band edge, level or trapping that they would bring is left out.", "As the Fermi level rises through the gap, the defect's charge goes from 0 to −1, then −2. (0/−1) isn't settled: at a charge of 0, a further hole may well be held like the one before it, but this method can't show by how much. (−1/−2) lies 1.85 eV above the valence-band top and 3.25 eV below the conduction-band bottom. It isn't known whether the defect can turn positive.", "Counting from the valence-band top, the study from r²SCAN's energies, in the same gap, has (0/−1) not settled; (−1/−2) at 2.37 eV. That study's energy at a charge of −1 isn't plain r²SCAN's, whose self-interaction tends to spread a carrier. The trapped hole's energy is taken from its orbital, as calculated in the same structure without that carrier.", "At a charge of −2, it has 8 O at 2.71 to 2.84 Å, where Sm had 8 O at 2.34 to 2.55 Å. At a charge of −1, with one unpaired electron and 82% of the atoms' spin on two O, it has 8 O at 2.76 to 2.82 Å, where Sm had 8 O at 2.34 to 2.55 Å.", "At a charge of −1, HSE06 leaves a force of 0.7 eV/Å, net of any in the perfect cell, on an atom, so that state might gain up to some tenths of an eV by relaxing. With self-interaction taken out, the study in r²SCAN traps a hole 2.37 eV from the valence-band top, at a charge of −1. Methods can differ by half an eV or more on such a carrier, even on one structure.", "The remaining notes are on the crystal's structure and ground state.", "Learned potentials relaxed some other structures of this formula and put them higher, and DFT didn't calculate them, so one may still be lower."]}, "run_times": {"this_property": ["Our DFT code, r²SCAN single point (48 atoms, 12 k-points): 25 s on 4 vCPUs (Intel Xeon).", "Our DFT code, HSE06 single point with band energies (48 atoms, 8 k-points, bands at 1 k-point): 2.6 min on 32 vCPUs (Intel Xeon).", "Our DFT code, r²SCAN single point with band energies (48 atoms, 24 k-points, bands at 4 k-points): 14 s on 16 vCPUs (AMD EPYC).", "Our DFT code, r²SCAN DFPT Γ-point phonons, permittivity and Born charges with their ground state (48 atoms, 12 k-points): 37 min on 16 vCPUs (Intel Xeon).", "pydefect, finite-size charge corrections, 19 runs: 2 to 5 s each on 4 vCPUs, summing to 58 s.", "Its runs, timed or not, include those on the perfect crystal, and the semilocal search for the defect's structures."]}}